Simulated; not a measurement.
{"material": "amorphous SiO₂/largely crystalline HfO₂ with an oxide layer of 75% Lu and 25% La", "family": "dipole layers between amorphous silica and largely crystalline hafnia", "design": {"dopant": "La", "codopant": "Lu", "share": 75}, "added_cations_1e14_per_cm2": {"La": 1.81, "Lu": 5.44}, "method": "Learned potentials made this structure. NEP89 quenched the two films, and PET-MAD relaxed them, and then, with every mass set to 25 u, melted the middle of the stack at 5000 K, held it at 3200 K for 4.5 ps, cooled it to 1400 K in 9 ps and then to 100 K, and relaxed it. r²SCAN at 500 eV (PAW, Γ point, dipole correction) then relaxed it for up to 12 steps, towards 0.12 eV/Å. Atoms tagged 0 stayed where the potentials put them, and those tagged 2 moved as one body. The undoped stacks' and crystalline oxides' values were calculated beforehand in the DFT code, with the same PAW files. A threshold shift is the vacuum step of a blank, which is the same stack with a layer of HfO₂, less this stack's.", "check_against_measurements": "This method missed its check: for six elements, differences between mean shifts were 0.32 V off, where 0.25 was allowed and predicting no change gives 0.44. That supports a large change's direction, and not its size. The other quantities are unchecked. No measured shift was compared for Lu.", "limits": "There is no silicon channel, gate metal or fixed charge, and the layer was put at the interface by hand. The potentials have no explicit long-range electrostatics. PET-MAD's energies favour large dipoles more than r²SCAN's do, so it probably exaggerates differences between layers. The slab's free faces can set its gap. The melt's height is fixed by an assumed volume for each oxide, which the added thickness mostly repeats.", "note": "This is one small glass. Its step scatters from glass to glass by 0.6 to 1.2 V, depending on the layer, so only the mean of many is a prediction. A state's shares are as the DFT code divides it among the atoms, and another division would give other shares.", "zero_of_the_shifts": "The blank only adds HfO₂ to HfO₂, which should shift nothing, yet its vacuum step lies 0.26 ± 0.05 V from that of the stack with no layer, for an unknown cause. So the zero of these shifts is unsure by about that much, and those from the blank were mostly more negative than the measured ones.", "threshold_shift_of_all_cells_V": {"mean": -0.294, "standard_error": 0.073, "cells": 128, "mean_from_the_stack_with_no_layer": -0.029}, "r2SCAN": {"vacuum_step_hafnia_less_silica_eV": -0.962, "slab_gap_eV": 4.241, "highest_filled_state_shares": {"O": 0.91, "Si": 0.01, "Hf": 0.01, "La": 0.01, "Lu": 0.06}, "lowest_empty_state_shares": {"O": 0.38, "Si": 0.0, "Hf": 0.61, "La": 0.0, "Lu": 0.0}, "threshold_shift_V": -0.036, "largest_force_left_eV_per_angstrom": 0.098, "dopants": {"La": {"effective_coordination_number": 4.73, "oxygen_bond_angstrom": 2.378, "share_of_its_oxygens_on_Si": 0.8, "share_of_its_oxygens_on_Hf": 0.1}, "Lu": {"effective_coordination_number": 5.19, "oxygen_bond_angstrom": 2.201, "share_of_its_oxygens_on_Si": 0.4, "share_of_its_oxygens_on_Hf": 0.64}}, "Si_O_Si_bridges": 42, "oxygens_on_one_Si": 12, "O_O_bonds": 0}, "structure_from_the_learned_potentials": {"cell_angstrom": [10.5, 10.5, 29.0], "elements": "O O Si Si Si Si O Si O O O Si O O O O O O O O Si Si Si Si O O O O O O O Si O O O O O O Si O Si O O O Si Si Si Si O O Si Si Si O O O Si O O O O O O Si Si Si O O O O O O Hf O O O Hf O Hf O O Hf Hf O Hf O O O O Hf O Hf Hf O O O O O O O O O O O O O O O O Hf O O Hf Hf O Hf O O O O Hf Hf Hf O Hf Hf Hf Hf O O O O O O Hf O O O O Hf Hf O O Hf O La Lu O Lu Lu O O O Lu O O Lu O O La O O Lu O", "tags": "01000011111001110101001001000010001001101101101111101111101100010011000011211122222122212221112211222121211111121222211212121221121122211211212111111111111111111111", "positions_angstrom": [[1.488, 1.186, 6.985], [3.55, 1.494, 9.795], [5.208, 3.607, 6.329], [2.001, 6.512, 8.55], [0.108, 1.765, 7.679], [2.524, 10.424, 6.759], [10.091, 0.41, 17.466], [7.0, 2.893, 11.176], [9.829, 2.321, 14.07], [4.559, 4.238, 15.86], [8.218, 2.054, 10.468], [10.142, 4.735, 7.979], [2.964, 9.984, 8.278], [7.511, 7.197, 10.056], [4.828, 9.848, 10.379], [1.938, 5.03, 15.195], [0.076, 7.246, 5.185], [7.637, 0.783, 14.67], [6.92, 10.474, 6.197], [7.478, 5.789, 17.619], [5.449, 0.636, 6.531], [6.545, 5.991, 6.47], [6.328, 6.6, 10.989], [3.738, 6.014, 6.194], [5.057, 3.62, 7.945], [6.684, 3.983, 10.02], [7.717, 6.801, 5.714], [5.443, 2.107, 5.852], [2.614, 6.814, 5.361], [1.752, 9.341, 5.827], [2.004, 7.33, 9.953], [5.653, 4.68, 9.008], [9.348, 0.839, 7.17], [1.266, 7.563, 7.554], [7.471, 9.556, 10.948], [9.539, 5.99, 7.159], [3.376, 6.123, 7.779], [5.844, 10.06, 12.943], [9.606, 2.874, 10.182], [9.103, 8.836, 6.3], [5.932, 9.414, 11.484], [0.092, 1.874, 9.325], [10.342, 3.314, 7.199], [9.824, 8.301, 10.009], [3.247, 4.184, 14.907], [9.23, 7.217, 6.114], [3.957, 2.449, 11.045], [6.148, 0.436, 14.305], [3.592, 3.955, 10.737], [9.334, 4.238, 9.321], [9.308, 3.52, 13.117], [4.172, 0.146, 9.156], [3.585, 1.532, 13.897], [6.593, 5.703, 12.257], [0.63, 6.719, 11.922], [1.065, 9.362, 11.598], [0.677, 7.972, 10.916], [7.96, 9.428, 8.394], [10.173, 3.21, 11.689], [5.575, 2.166, 11.395], [6.523, 4.466, 5.903], [3.907, 4.44, 5.766], [3.986, 0.092, 6.011], [8.241, 8.643, 9.812], [1.427, 7.761, 5.937], [8.323, 10.082, 6.968], [5.114, 5.903, 10.061], [5.478, 7.852, 11.642], [5.176, 6.732, 6.004], [1.083, 5.178, 8.59], [6.45, 5.825, 8.121], [5.37, 0.556, 8.151], [7.468, 5.959, 19.67], [1.758, 5.036, 20.09], [7.293, 3.906, 21.992], [6.714, 7.872, 19.105], [6.014, 4.034, 17.279], [4.001, 4.631, 13.502], [7.294, 7.686, 23.371], [0.298, 6.44, 21.79], [3.794, 3.911, 22.002], [5.544, 5.022, 22.276], [3.792, 7.689, 23.377], [9.815, 3.428, 17.123], [5.544, 10.278, 22.284], [0.294, 3.91, 22.002], [9.043, 1.141, 23.764], [1.429, 2.363, 19.175], [2.043, 1.145, 23.771], [3.793, 2.441, 23.395], [5.544, 1.143, 23.762], [0.034, 3.854, 18.969], [10.39, 8.964, 16.37], [2.802, 7.381, 13.682], [2.044, 8.838, 23.808], [2.043, 3.59, 23.815], [3.975, 3.602, 18.935], [10.171, 7.156, 15.531], [9.04, 3.586, 23.813], [0.296, 9.164, 21.992], [3.786, 1.192, 21.809], [4.65, 8.771, 17.435], [2.042, 6.395, 23.755], [3.525, 0.723, 17.936], [7.292, 1.188, 21.806], [9.039, 7.389, 19.924], [6.976, 3.556, 19.063], [5.578, 5.422, 20.274], [8.294, 8.478, 16.944], [8.388, 8.956, 18.859], [5.387, 0.998, 19.754], [3.782, 6.44, 21.791], [3.756, 5.579, 19.455], [0.296, 7.688, 23.376], [5.546, 8.834, 23.803], [2.044, 10.284, 22.289], [7.294, 9.16, 21.985], [0.069, 5.764, 18.089], [10.292, 10.184, 14.845], [3.792, 9.165, 21.992], [5.456, 0.315, 17.5], [0.293, 2.441, 23.396], [0.523, 6.872, 19.643], [9.045, 6.391, 23.744], [6.147, 7.402, 17.075], [9.044, 5.021, 22.276], [2.043, 5.028, 22.28], [3.445, 1.801, 19.615], [2.074, 0.002, 20.075], [5.547, 3.587, 23.814], [7.332, 0.229, 18.331], [2.553, 7.296, 19.28], [5.542, 6.394, 23.742], [0.295, 1.193, 21.809], [7.294, 2.439, 23.392], [6.041, 2.079, 16.966], [9.005, 10.384, 20.222], [9.042, 8.831, 23.801], [0.281, 8.789, 18.63], [0.205, 0.695, 19.385], [9.045, 10.278, 22.285], [9.59, 4.899, 13.906], [7.292, 6.434, 21.788], [7.379, 1.742, 19.723], [7.699, 3.36, 12.609], [3.341, 6.086, 11.812], [6.048, 5.054, 14.192], [2.951, 0.07, 14.166], [2.666, 9.15, 18.332], [9.063, 1.633, 15.942], [7.334, 4.172, 15.693], [5.454, 10.082, 15.517], [3.14, 1.822, 12.332], [3.649, 8.705, 15.064], [4.88, 5.968, 17.817], [9.358, 2.274, 19.557], [9.211, 5.284, 16.257], [2.761, 2.611, 14.773], [9.172, 4.906, 20.18], [0.754, 0.55, 13.042], [5.765, 6.942, 15.204], [5.168, 1.737, 14.112], [0.86, 6.391, 14.034], [1.94, 8.816, 16.372]]}, "structure_after_r2SCAN": {"cell_angstrom": [10.5, 10.5, 29.0], "elements": "O O Si Si Si Si O Si O O O Si O O O O O O O O Si Si Si Si O O O O O O O Si O O O O O O Si O Si O O O Si Si Si Si O O Si Si Si O O O Si O O O O O O Si Si Si O O O O O O Hf O O O Hf O Hf O O Hf Hf O Hf O O O O Hf O Hf Hf O O O O O O O O O O O O O O O O Hf O O Hf Hf O Hf O O O O Hf Hf Hf O Hf Hf Hf Hf O O O O O O Hf O O O O Hf Hf O O Hf O La Lu O Lu Lu O O O Lu O O Lu O O La O O Lu O", "tags": "01000011111001110101001001000010001001101101101111101111101100010011000011211122222122212221112211222121211111121222211212121221121122211211212111111111111111111111", "positions_angstrom": [[1.488, 1.186, 6.985], [3.487, 1.476, 9.741], [5.208, 3.607, 6.329], [2.001, 6.512, 8.55], [0.108, 1.765, 7.679], [2.524, 10.424, 6.759], [9.876, -0.03, 17.566], [6.94, 2.797, 11.107], [9.733, 2.043, 13.914], [4.217, 4.049, 15.828], [8.159, 2.009, 10.341], [10.142, 4.735, 7.979], [2.964, 9.984, 8.278], [7.433, 7.14, 10.108], [4.829, 9.857, 10.384], [1.6, 4.713, 15.141], [0.076, 7.246, 5.185], [7.46, 0.709, 14.87], [6.92, 10.474, 6.197], [7.27, 5.516, 17.606], [5.449, 0.636, 6.531], [6.545, 5.991, 6.47], [6.219, 6.557, 11.024], [3.738, 6.014, 6.194], [5.057, 3.62, 7.945], [6.653, 3.969, 10.03], [7.717, 6.801, 5.714], [5.443, 2.107, 5.852], [2.614, 6.814, 5.361], [1.752, 9.341, 5.827], [1.953, 7.29, 9.967], [5.653, 4.68, 9.008], [9.348, 0.839, 7.17], [1.266, 7.563, 7.554], [7.461, 9.507, 10.928], [9.539, 5.99, 7.159], [3.376, 6.123, 7.779], [5.914, 10.04, 12.932], [9.55, 2.849, 10.133], [9.103, 8.836, 6.3], [5.926, 9.39, 11.483], [0.078, 1.866, 9.314], [10.342, 3.314, 7.199], [9.758, 8.165, 9.936], [2.939, 3.915, 14.851], [9.23, 7.217, 6.114], [3.902, 2.363, 11.028], [6.033, 0.312, 14.375], [3.551, 3.873, 10.737], [9.303, 4.231, 9.292], [9.201, 3.306, 13.058], [4.172, 0.146, 9.156], [3.486, 1.314, 13.847], [6.351, 5.604, 12.285], [0.477, 6.504, 11.836], [0.91, 9.154, 11.637], [0.56, 7.796, 10.888], [7.96, 9.428, 8.394], [10.088, 3.183, 11.637], [5.52, 2.072, 11.323], [6.523, 4.466, 5.903], [3.907, 4.44, 5.766], [3.986, 0.092, 6.011], [8.185, 8.572, 9.79], [1.427, 7.761, 5.937], [8.323, 10.082, 6.968], [5.046, 5.881, 10.031], [5.428, 7.845, 11.657], [5.176, 6.732, 6.004], [1.083, 5.178, 8.59], [6.45, 5.825, 8.121], [5.37, 0.556, 8.151], [7.211, 5.636, 19.632], [1.465, 4.631, 20.047], [7.023, 3.479, 21.956], [6.45, 7.589, 19.077], [5.687, 3.724, 17.232], [3.691, 4.396, 13.459], [7.024, 7.26, 23.335], [0.028, 6.013, 21.754], [3.524, 3.484, 21.966], [5.274, 4.595, 22.24], [3.522, 7.262, 23.341], [9.597, 3.044, 17.061], [5.274, 9.851, 22.248], [0.024, 3.484, 21.966], [8.773, 0.714, 23.728], [1.181, 1.991, 19.173], [1.772, 0.718, 23.735], [3.523, 2.014, 23.359], [5.274, 0.716, 23.726], [-0.22, 3.468, 18.931], [10.224, 8.612, 16.378], [2.591, 7.12, 13.666], [1.774, 8.411, 23.772], [1.773, 3.163, 23.779], [3.686, 3.24, 18.915], [9.907, 6.868, 15.487], [8.77, 3.159, 23.777], [0.026, 8.738, 21.956], [3.516, 0.765, 21.772], [4.402, 8.445, 17.361], [1.772, 5.968, 23.719], [3.243, 0.306, 17.971], [7.022, 0.761, 21.77], [8.771, 7.043, 19.872], [6.741, 3.176, 18.944], [5.332, 5.013, 20.244], [7.976, 8.146, 16.877], [8.154, 8.625, 18.788], [5.141, 0.662, 19.722], [3.512, 6.014, 21.755], [3.508, 5.207, 19.432], [0.025, 7.261, 23.34], [5.276, 8.407, 23.767], [1.774, 9.857, 22.253], [7.024, 8.734, 21.949], [-0.197, 5.363, 18.03], [10.205, 9.996, 14.937], [3.522, 8.738, 21.956], [5.198, 0.001, 17.485], [0.023, 2.014, 23.36], [0.242, 6.447, 19.603], [8.775, 5.964, 23.708], [5.943, 7.109, 17.053], [8.774, 4.594, 22.24], [1.773, 4.601, 22.244], [3.195, 1.43, 19.593], [1.8, -0.423, 20.07], [5.277, 3.16, 23.778], [7.099, -0.04, 18.262], [2.293, 6.894, 19.266], [5.272, 5.967, 23.706], [0.025, 0.766, 21.773], [7.023, 2.012, 23.356], [5.444, 1.805, 16.926], [8.748, 9.991, 20.197], [8.772, 8.404, 23.765], [0.048, 8.278, 18.513], [-0.033, 0.357, 19.464], [8.775, 9.851, 22.249], [9.416, 4.646, 13.92], [7.022, 6.007, 21.752], [7.126, 1.405, 19.691], [7.612, 3.19, 12.552], [3.204, 5.94, 11.781], [5.716, 4.898, 14.193], [2.918, -0.184, 14.07], [2.407, 8.745, 18.298], [9.159, 1.239, 15.877], [6.976, 4.022, 15.654], [5.301, 9.852, 15.478], [3.1, 1.649, 12.279], [3.54, 8.383, 15.051], [4.678, 5.643, 17.832], [9.114, 1.926, 19.601], [8.97, 4.947, 16.227], [2.534, 2.314, 14.699], [8.92, 4.56, 20.131], [0.726, 0.326, 13.069], [5.352, 6.793, 15.173], [5.041, 1.598, 14.124], [0.628, 6.151, 13.983], [1.742, 8.469, 16.294]]}, "run_times": ["melt and quench of 2 cells with the learned potential PET-MAD, 64 runs (164 atoms): 2,063 to 4,478 s each on 4 vCPUs (AMD EPYC, Intel Xeon).", "r²SCAN relaxation, 128 runs (164 atoms): 134 to 1,118 s each on 16 vCPUs (AMD EPYC, Intel Xeon).", "HSE06 single point, 4 runs (164 atoms): 460 to 933 s each on 16 vCPUs (AMD EPYC, Intel Xeon)."]}